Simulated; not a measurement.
{"step": "SiCl3CH2CHCH2* → CH2CHCH2* + SiCl3*", "face": "NiSi(010)", "about": "Part of a network of reactions for the thermal atomic layer deposition of NiSi on itself. The slab was cut from the crystal at rev-vdW-DF2's lattice (a = 5.156, b = 3.364, c = 5.600 Å), and is 6.7 Å thick, with its lowest 40% of atoms held and Ni and Si outermost. In rev-vdW-DF2 its surface energy is 16% above that of the lowest face that was tried, (111), at chemical potentials midway between those of the film's equilibria with its two neighbouring solids. In rev-vdW-DF2's tests of this slab with Cl, CO and an adatom, a finer k-mesh than the energies' moved an energy of adsorption by up to 0.01 eV (0.9%), a wider cell (where the site was the same) by 0.05 eV (3.9%), and more held layers by 0.03 eV (2.3%), where the percentages are of those energies' mean size. Large adsorbates in the wide cell also shift the top atoms sideways, by up to 0.5 Å, which those tests don't cover. ", "method": "Plane-wave PAW DFT in our DFT code. rev-vdW-DF2 made the structures and vibrations, from starts that learned potentials proposed, and r²SCAN+rVV10, optB88-vdW and RPBE are single points on those structures. optB88-vdW is close kin to rev-vdW-DF2, so their agreement shows little, and RPBE has no dispersion, so it binds large fragments too weakly. A star marks what is adsorbed. Each fragment is alone in its cell on a clean face, where a film that grows is crowded and rough. Energies are electronic, with no zero-point energy unless they say so. The slab is Ni40Si40, with its lowest 32 atoms held, in a cell of 1.16 nm² by 25 Å, with a dipole correction. Its k-mesh is 2×2 shifted for structures and 3×3 shifted for energies, which are extrapolated from a Gaussian smearing of 0.2 eV. Each energy had a search for lower electronic states. rev-vdW-DF2's also tested for a magnet, and the other methods have spin only where it found one. Wavenumbers are with the slab held still, so by the reduced mass the stretch of a bond to one of its atoms is too low, by up to about half where that atom is much the lighter. Reactants and products are each at their lowest found, and apart, from runs that aren't among those timed here. For a metal complex that any cycle doses, a whole silane, H2, O2, O3 and N2O, that is only among the forms in which it lands from the gas. Free molecules and solids were relaxed in rev-vdW-DF2 too, in cells and meshes of their own, and each method has one cutoff for them and the slab. Atoms count as bonded within 1.22 times the sum of their covalent radii plus 0.1 Å, and hollows of different stacking aren't told apart.", "search": "The learned potential PET-MAD began 36 scans and 80 guesses with the bonds half made, and refined the lowest, which it also tried at 24 other places. Another learned potential climbed from 32 copies of the lowest tops. DFT tried 1 of the lowest paths, and a lower one may exist. Moves between sites and conformers are taken to be faster than the step. One calculator jumped between all these structures, which is the likely cause of any warning on its trajectory's energy.", "known_errors": ["Against 15 barriers of small molecules on Ru, Rh, Ir and NiAl, derived from measurements (three are those of functionals that match molecular beams, one of them RPBE), the mean absolute error was 0.41 eV (46% of the mean size) in rev-vdW-DF2, 0.50 (55%) in r²SCAN+rVV10, 0.35 (39%) in optB88-vdW and 0.16 (18%) in RPBE. On average rev-vdW-DF2 put the 7 from the gas 0.56 eV (77%) too low, the 5 splittings on the surface 0.29 eV (31%) too low and the 3 recombinations 0.28 eV (22%) too high. In rev-vdW-DF2, 29 differences between them of over 0.2 eV (0.87 on average) were 58% off, and 86% had the right sign. So rev-vdW-DF2 missed our pass mark (0.2 eV and 25%, with differences under 50% off and 85% right in sign). RPBE met it. Trends between faces are barely tested. No measured case had a halogen, a precursor or a large ligand, or was on Mo or a silicide.", "A random 162 steps were searched again on PET-MAD alone, about three times as hard and from another seed. In rev-vdW-DF2 its top was over 0.1 eV lower (about 14% of a typical barrier) in 24, and that much higher in 11. Only 10 of the lower ones were converged saddles that lead to the products, and those were at most 0.5 eV lower.", "As a test of the program alone, VASP made r²SCAN+rVV10 single points on the same structures for 1099 steps of smaller fragments without spin. Its barriers differed from our DFT code's by a mean 0.004 eV (0.6% of their mean size), and by at most 0.03."], "outcome": "The top is a saddle that was converged on DFT's forces, with a negative curvature along its mode. DFT relaxations from its two sides gave the structures before and after it. Those could stop at 0.05 eV/Å, so either may be a shelf and no true minimum. It's the highest point of a path of several stages, not all of which DFT followed.", "top_above_the_reactants_eV": {"rev-vdW-DF2": 0.9, "r²SCAN+rVV10": 0.97, "optB88-vdW": 1.02, "RPBE": 1.35, "range": "0.45 eV, 42% of their mean size (0.12 eV without RPBE)"}, "top_above_the_free_molecule_eV": {"rev-vdW-DF2": -1.19, "r²SCAN+rVV10": -1.53, "optB88-vdW": -1.09, "RPBE": 0.65, "range": "2.18 eV, 196% of their mean size (0.44 eV without RPBE)", "signs": "differ, but only by RPBE's"}, "reaction_energy_eV": {"rev-vdW-DF2": -0.22, "r²SCAN+rVV10": -0.35, "optB88-vdW": -0.16, "RPBE": 0.01, "range": "0.36 eV, 195% of their mean size (0.19 eV without RPBE)", "signs": "too near zero to tell"}, "rates": {"about": "By transition-state theory, at kT/h over the highest in free energy of the top and the two sides, with no tunnelling, diffusion or count of equivalent paths. Where two fragments meet, a constant is per site, and is to be multiplied by both coverages. The adsorbate's atoms vibrate harmonically on a rigid slab, with imaginary modes and those under 50 cm⁻¹ raised to that, which understates the entropy of what is loosely bound.", "°C": [200, 300, 400], "forward": {"rev-vdW-DF2_zero_point_change_to_the_top_eV": -0.06, "rev-vdW-DF2_prefactor_over_the_top_at_300_°C_per_s": "9.6e+11", "log10_rate_constant_per_s": {"rev-vdW-DF2": [3.0, 4.6, 5.7], "r²SCAN+rVV10": [2.3, 4.0, 5.2], "optB88-vdW": [1.7, 3.5, 4.8], "RPBE": [-1.8, 0.6, 2.3], "range": [4.8, 4.0, 3.4], "range_without_RPBE": [1.3, 1.1, 0.9]}}, "backward": {"rev-vdW-DF2_zero_point_change_to_the_top_eV": 0.0, "rev-vdW-DF2_prefactor_over_the_top_at_300_°C_per_s": "1.2e+12", "log10_rate_constant_per_s": {"rev-vdW-DF2": [0.1, 2.2, 3.7], "r²SCAN+rVV10": [-1.9, 0.5, 2.2], "optB88-vdW": [-0.5, 1.7, 3.2], "RPBE": [-2.3, 0.2, 2.0], "range": [2.4, 2.0, 1.7], "range_without_RPBE": [2.0, 1.7, 1.5]}}, "from_the_gas": {"about": "Of an ideal gas that is trapped at every collision, and then either leaves or takes this step, on 15 sites a nm².", "collisions_per_site_and_s_at_10_Pa": [6100.0, 5500.0, 5100.0], "log10_chance_per_collision": {"rev-vdW-DF2": [0.0, 0.0, 0.0], "r²SCAN+rVV10": [0.0, 0.0, 0.0], "optB88-vdW": [0.0, 0.0, -0.1], "RPBE": [-14.4, -13.1, -12.2], "range": [14.4, 13.1, 12.2], "range_without_RPBE": [0.0, 0.0, 0.1]}}}, "in_rev-vdW-DF2": {"apart": {"SiCl3CH2CHCH2*": "C to 1 Si (×2); Cl to 1 Ni", "CH2CHCH2*": "C to 1 Si (×3)", "SiCl3*": "Si to 1 Si; Cl to 1 Ni"}, "along_the_path": {"before": {"eV_against_the_top_on_the_structures_mesh": -0.74, "parting_C6–Si9_Å": 1.87, "bonded": "C to 1 Si (×2)"}, "top": {"eV_against_the_top_on_the_structures_mesh": 0.0, "parting_C6–Si9_Å": 2.03, "bonded": "C to 1 Si (×2); C to 1 Ni; Si to 1 Ni; Cl to 1 Ni"}, "after": {"eV_against_the_top_on_the_structures_mesh": -0.58, "parting_C6–Si9_Å": 2.72, "bonded": "C to 1 Si (×2); C to 1 Ni; Si to 2 Ni; Cl to 1 Si"}}, "at_the_top": {"bonds_to_the_slab_Å": {"C1–Si(s)": [1.93], "C4–Si(s)": [1.97], "C6–Ni(s)": [2.29], "Si9–Ni(s)": [2.37], "Cl11–Ni(s)": [2.52]}, "own_bonds_Å": {"C1–C4": 1.54, "C4–C6": 1.53, "C6–Si9": 2.03, "Si9–Cl10": 2.1, "Si9–Cl11": 2.18, "Si9–Cl12": 2.09}, "bader_charge_e": -1.39, "bader_charges_e": {"C1": -0.64, "C4": -0.55, "C6": -0.59, "Si9": 2.36, "Cl10": -0.72, "Cl11": -0.68, "Cl12": -0.73}, "work_function_eV": {"clean": 5.01, "with_it": 5.02}, "d_band_centre_of_the_bonded_atoms_when_clean_eV": -1.77, "largest_move_of_a_slab_atom_Å": 0.28, "wavenumbers_cm-1": "56i 49 52 93 114 128 151 193 205 241 257 292 329 401 442 473 497 508 559 615 729 867 979 1005 1049 1072 1109 1147 1228 1332 1380 2795 2880 2903 2920 2982", "structure_Å": "C1 0.00 0.00 1.65; H2 1.02 -0.41 1.53; H3 -0.43 -0.47 2.55; C4 0.05 1.53 1.76; H5 0.68 1.82 2.62; C6 -1.34 2.16 1.93; H7 -1.44 2.71 2.88; H8 -1.56 2.96 1.19; Si9 -2.98 1.12 2.51; Cl10 -2.12 0.37 4.27; Cl11 -4.29 -0.61 2.23; Cl12 -4.28 2.58 3.23; Si(s) -1.03 -0.34 0.06; Si(s) 0.93 2.19 0.13; Ni(s) -2.62 1.40 0.18; Ni(s) -3.19 -1.19 0.03"}}, "notes": ["SiCl3CH2CHCH2* is taken as it lands from the gas, with no full bond from its Si to the slab. A form with one may be much lower, and may be the one in which it lands on another face."], "run_times": ["a search for a fragment's poses with the learned potential PET-MAD (92 atoms): 962 s on 16 vCPUs (AMD EPYC).", "a search for a step's saddles with the learned potential PET-MAD (92 atoms): 6,144 s on 16 vCPUs (Intel Xeon).", "rev-vdW-DF2 search for a saddle and its ends in our DFT code, with the learned potential PET-MAD choosing the steps (92 atoms): 5,192 s on 16 vCPUs (Intel Xeon).", "rev-vdW-DF2 relaxation of a slab in our DFT code (80 atoms): 40 s on 16 vCPUs (Intel Xeon).", "rev-vdW-DF2 single point on a slab in our DFT code, with a search for lower electronic states, 3 runs (80 to 92 atoms): 38 to 545 s each on 16 vCPUs (Intel Xeon).", "r²SCAN+rVV10 single point on a slab in our DFT code, with a search for lower electronic states, 2 runs (80 to 92 atoms): 145 to 477 s each on 16 vCPUs (AMD EPYC, Intel Xeon).", "optB88-vdW single point on a slab in our DFT code, with a search for lower electronic states, 2 runs (80 to 92 atoms): 35 to 117 s each on 16 vCPUs (AMD EPYC, Intel Xeon).", "RPBE single point on a slab in our DFT code, with a search for lower electronic states, 2 runs (80 to 92 atoms): 28 to 55 s each on 16 vCPUs (AMD EPYC, Intel Xeon).", "searches for saddles and their ends with a learned potential, and not DFT (92 atoms): 18 s on one shared H100.", "rev-vdW-DF2 force constants of an adsorbate by finite differences in our DFT code, 2 runs (92 atoms): 495 to 540 s each on 16 vCPUs (AMD EPYC)."]}